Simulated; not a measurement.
{"formula": "W5Sb4", "space_group": "I4/m", "property": "Mössbauer parameters", "of": {"nucleus": "121Sb"}, "method": {"name": "r²SCAN", "program": "dft", "known_error": "In our tests its isomer shifts missed 16 measured ones by 0.5 mm/s on average, and its quadrupole couplings missed 83 measured ones of various elements, three of them Sb's, by 10% in the median."}, "notes": ["The parameters are for atoms at rest. Velocities are for the γ ray of 37.13 keV. The coupling is eQVzz, for the ground level's tabulated quadrupole moment Q of −543 mb (Stone, IAEA, INDC(NDS)-0833, 2021).", "The isomer shift is against InSb, from the density at the nucleus by a straight line that is fitted to the measured shifts of 16 sites. In our tests that line put InSb itself at +0.47 mm/s, and not at zero. How well it ranks similar crystals hasn't been tested.", "Spin–orbit coupling is left out, which can move the gradients at and beside W and Sb. In our tests it moved some heavy elements' by next to nothing, and Bi's in Bi₂Se₃ by over half."], "caution": "The crystal's structure or ground state is in some doubt; see the notes after the results.", "structure": {"cell": {"a": 10.124, "c": 3.504}, "sites": [["W", "2a", 0, 0, 0], ["W", "8h", 0.3123, 0.3898, 0], ["Sb", "8h", 0.0644, 0.292, 0]], "relaxed_in": "r²SCAN", "starting_structure": "a guess, made by putting other elements into a known structure and scaling its cell"}, "values": {"sites": {"Sb": {"isomer_shift_mm_per_s": 0.98, "quadrupole_coupling_mm_per_s": 8.23, "Vzz_1e21_V_per_m2": -18.8, "asymmetry": 0.76, "Vzz_axis": "at right angles to c (towards a neighbouring W)"}}}, "ground_state": {"method": "r²SCAN", "program": "dft", "energy_above_hull_meV_per_atom": 382, "magnetic_order": "none"}, "notes_on_the_results": {"notes": ["By Löwdin's projections, Sb's valence shell holds 1.57 s and 3.39 p electrons, of which the p orbital along the axis of Vzz holds 1.23 electrons, and the two across it 1.08 each on average. These counts move charge from anions to cations, so they compare only between sites with like neighbours, and to about 0.03 electron. In our tests an imbalance of under 0.2 electron followed the gradient poorly. In a few test crystals an s electron was worth about −19 mm/s of shift, and a p electron +1.", "The remaining notes are on the crystal's structure and ground state.", "Started from a learned potential's guess instead, DFT relaxes the crystal into another form, with space group I4/m and 21.52 Å³ per atom, which is 45 meV per atom lower, and which the energy above the hull doesn't count."]}, "run_times": {"this_property": ["r²SCAN single point with electric field gradients, 2 runs (9 atoms): 16 s (1,029 k-points) and 31 s (2,160 k-points) on 16 vCPUs (Intel Xeon).", "r²SCAN single point (9 atoms, 648 k-points): 51 s on 4 vCPUs (Intel Xeon).", "Together these used 16 vCPU-minutes."]}}